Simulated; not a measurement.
{"formula": "PbSO4", "space_group": "Pnma", "property": "electric field gradients and quadrupole couplings", "method": {"name": "r²SCAN", "program": "dft", "known_error": "In our tests on 74 crystals, 83 quadrupole couplings of various elements lay typically 10% from the measured ones, and within 25% four times in five, though small ones can be far off."}, "notes": ["The gradients are for atoms at rest. Vzz is the tensor's principal value of largest size. A coupling is the size of eQVzz/h, for the isotope's tabulated quadrupole moment Q (Stone, IAEA, INDC(NDS)-0833, 2021). A site's number counts its element's sites in the structure's order.", "Spin–orbit coupling is left out, which can move the gradients at and beside Pb. In our tests it moved some heavy elements' by next to nothing, and Bi's in Bi₂Se₃ by over half.", "We haven't compared a gradient at Pb with measurement, so the known error doesn't cover it.", "The remaining notes are on the crystal's structure and ground state.", "The gap in r²SCAN is typically 20 to 30% too narrow, by our tests.", "With spin–orbit coupling a gap in r²SCAN is usually too narrow, so it needn't be nearer the real one than the gap without."], "caution": "Some of these results are doubtful; see the notes after them.", "structure": {"cell": {"a": 8.456, "b": 5.417, "c": 6.983}, "sites": [["Pb", "4c", 0.1914, 0.25, 0.1696], ["S", "4c", 0.065, 0.25, 0.6822], ["O", "4c", 0.1957, 0.25, 0.5408], ["O", "4c", 0.4087, 0.25, 0.9081], ["O", "8d", 0.0815, 0.0264, 0.806]], "relaxed_in": "r²SCAN", "starting_structure": "a measured one from the Crystallography Open Database"}, "values": {"sites": {"Pb": {"Vzz_1e21_V_per_m2": -9.59, "asymmetry": 0.82}, "S": {"Vzz_1e21_V_per_m2": -0.72, "asymmetry": 0.42, "isotope": "33S", "quadrupole_coupling_size_MHz": 1.21, "highest_NQR_line_MHz": 0.621}, "O1": {"Vzz_1e21_V_per_m2": 13.2, "asymmetry": 0.08, "Vzz_axis": "towards a neighbouring S", "isotope": "17O", "quadrupole_coupling_size_MHz": 8.17, "highest_NQR_line_MHz": 2.45}, "O2": {"Vzz_1e21_V_per_m2": 13.6, "asymmetry": 0.05, "Vzz_axis": "towards a neighbouring S", "isotope": "17O", "quadrupole_coupling_size_MHz": 8.42, "highest_NQR_line_MHz": 2.52}, "O3": {"Vzz_1e21_V_per_m2": 12.9, "asymmetry": 0.07, "Vzz_axis": "towards a neighbouring S", "isotope": "17O", "quadrupole_coupling_size_MHz": 7.96, "highest_NQR_line_MHz": 2.39}}}, "ground_state": {"method": "r²SCAN", "program": "dft", "energy_above_hull_meV_per_atom": 0, "magnetic_order": "none"}, "notes_on_the_results": {"notes": ["By Löwdin's projections, O1's p orbital along the axis of Vzz holds 1.44 electrons, and the two across it 1.78 each on average; O2's p orbital along the axis of Vzz holds 1.45 electrons, and the two across it 1.79 each on average; O3's p orbital along the axis of Vzz holds 1.44 electrons, and the two across it 1.77 each on average. These counts move charge from anions to cations, so they compare only between sites with like neighbours, and to about 0.03 electron. In our tests such counts followed large changes of a gradient, but not always those of about 10%.", "Where the asymmetry is near 1, Vzz's sign and axis say little."]}, "run_times": {"this_property": ["r²SCAN single point with electric field gradients (24 atoms, 120 k-points): 21 s on 4 vCPUs (AMD EPYC).", "r²SCAN single point (24 atoms, 120 k-points): 28 s on 4 vCPUs (AMD EPYC).", "Together these used 3.3 vCPU-minutes."]}}